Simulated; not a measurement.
{"formula": "AgSbSCl2", "space_group": "Cmcm", "property": "Bader charges", "method": {"name": "r²SCAN+rVV10, with Bader's analysis of the density", "program": "our DFT code", "known_error": "In our tests on over 100 crystals, our DFT code's and VASP's mean charges of an element differed by 0.01 e in the median, and by about 0.3 e at most, in perchlorates, where our DFT code's match a calculation with all the electrons."}, "notes": ["A Bader charge is not an oxidation state: in a salt it's usually smaller, and in an alloy it also counts how the atoms share the space.", "Our own script averages the atoms' charges, and gives any maximum of the density on a bond between two like atoms of a non-metal or metalloid to those atoms.", "The values leave out spin–orbit coupling.", "The remaining notes are on the crystal's structure and ground state.", "r²SCAN+rVV10 puts Cu's and Ag's filled d levels too high, so such a compound's gap is typically 1 to 2 eV too narrow, and can close."], "structure": {"cell": {"a": 3.884, "b": 13.922, "c": 8.662}, "sites": [["Ag", "4a", 0, 0, 0], ["Sb", "4c", 0, 0.2976, 0.25], ["S", "4c", 0, 0.9184, 0.25], ["Cl", "8f", 0, 0.3452, 0.5543]], "relaxed_in": "r²SCAN+rVV10", "starting_structure": "a calculated one from the Alexandria database"}, "values": {"mean_charges_e": {"Ag": 0.54, "Sb": 1.47, "S": -0.75, "Cl": -0.63}, "mean_basin_volumes_Å3": {"Ag": 20.3, "Sb": 20.7, "S": 24.2, "Cl": 25.9}}, "ground_state": {"method": "r²SCAN+rVV10", "program": "our DFT code", "energy_above_hull_meV_per_atom": 18, "magnetic_order": "none"}, "run_times": {"this_property": ["Our DFT code, r²SCAN+rVV10 single point with Bader charges (10 atoms, 192 k-points): 30 s on 4 vCPUs (Intel Xeon)."]}}